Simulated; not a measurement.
{"formula": "TiNiSn", "space_group": "F-43m", "property": "relaxed structure and ground state", "method": {"name": "RPBE", "program": "dft", "in_general": "The crystal is relaxed with density functional theory in a plane-wave PAW code, using RPBE, a GGA functional, with spin. DFT starts from a learned potential's guess (PET-MAD or PET-OMat) where that lies near the starting structure, and from the starting structure too where the guess goes far. A few collinear magnetic orders are tried wherever a moment survives, and the relaxation keeps the starting symmetry unless such an order lowers it. All this is at 0 K, for perfectly ordered crystals, without zero-point energy, spin–orbit coupling, a Hubbard U or long-range dispersion forces."}, "values": {"volume_Å3_per_atom": 18.0, "density_g_per_cm3": 6.93, "formation_energy_eV_per_atom": -0.501, "band_gap_eV": 0.45, "least_direct_gap_eV": 1.18, "magnetic_order": "none"}, "structure": {"cell": {"a": 6}, "sites": [["Ti", "4a", 0, 0, 0], ["Ni", "4c", 0.25, 0.25, 0.25], ["Sn", "4b", 0.5, 0.5, 0.5]], "relaxed_in": "RPBE", "starting_structure": "a calculated one from the Materials Project", "before_relaxation": {"space_group": "F-43m", "cell": {"a": 5.907}, "sites": [["Ti", "4a", 0, 0, 0], ["Ni", "4c", 0.25, 0.25, 0.25], ["Sn", "4b", 0.5, 0.5, 0.5]]}}, "notes_on_the_results": {"notes": ["Relaxed TiNiSn: space group F-43m, 3 atoms in the primitive cell, 18.00 Å³ per atom, 6.93 g/cm³", "Neighbours: Ti has 4 Ni at 2.60 Å and 6 Sn at 3.00 Å. Ni has 4 Sn at 2.60 Å and 4 Ti at 2.60 Å. Sn has 4 Ni at 2.60 Å and 6 Ti at 3.00 Å.", "Formation energy: −0.501 eV per atom, from hcp Ti (space group P6_3/mmc), ferromagnetic fcc Ni (space group Fm-3m) and grey Sn (space group Fd-3m).", "Magnetism: no moments survive from a start with parallel spins.", "Band gap (RPBE): 0.45 eV, indirect, from Γ to X. The least direct gap is 1.18 eV, at a point near k = (0.26, 0.16, 0). Here k is in the reciprocal axes of the conventional cell."]}, "run_times": {"this_calculation": ["RPBE single point, 3 runs (3 atoms): from 1 s (9×9×9 k-mesh) to 2 s (864 k-points) on 4 vCPUs (AMD EPYC), summing to 5 s.", "RPBE relaxation (3 atoms, 7×7×7 k-mesh, 5 steps): 4 s on 4 vCPUs (AMD EPYC).", "RPBE single point with band energies, 3 runs (3 atoms, 432 k-points): from 2 s (bands at 35 k-points) to 3 s (bands at 21 k-points) on 4 vCPUs (AMD EPYC), summing to 8 s.", "Together these used 68 vCPU-seconds."]}}